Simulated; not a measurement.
{"formula": "SiS2", "space_group": "Ibam", "property": "surface energy and band edges", "of": {"face": "(1 1 0)", "termination": "S, with S at 1.14 Å and 2 Si at 1.58 Å beneath it as cut"}, "method": {"name": "r²SCAN+rVV10 on a slab, with HSE06 for the band edges that are marked so", "program": "dft", "known_error": "In our tests on ten faces, ionisation energies were on average 0.4 eV off in HSE06 and 0.8 in r²SCAN, and up to 1.1 and 1.7 too low (MgO), and seven faces' affinities 0.3 and 0.4 eV off on average, and up to 0.9 and 1.2; the surface energy is untested."}, "notes": ["Layers, chains or molecules can stay where the learned potential left them, with forces under the limit, so the outer atoms' moves are unsure.", "The cut breaks no bond between nearest neighbours.", "The slab is bare and stoichiometric. A learned potential (PET-OMat) chose its cut and starting positions, from which r²SCAN+rVV10 relaxed it, with its middle held. A reconstruction may have been missed.", "The remaining notes are on the crystal's structure and ground state.", "The crystal lies 7 meV per atom above another structure of this formula, one from the Materials Project in space group P2_1/c, whose strongest bonds, judged by their lengths, form layers.", "A real form can lie above another if it is made at high pressure or temperature. DFT can also misrank two forms, as r²SCAN puts rutile above anatase, and hcp Co above bcc.", "The gap in r²SCAN+rVV10 is typically 20 to 30% too narrow, by our tests."], "structure": {"cell": {"a": 5.538, "b": 9.543, "c": 5.524}, "sites": [["Si", "4a", 0, 0, 0.25], ["S", "8j", 0.2109, 0.1184, 0]], "relaxed_in": "r²SCAN+rVV10", "starting_structure": "a measured one from the Crystallography Open Database", "slab": {"atoms": 30, "thickness_A": 23.9, "surface_cell": {"a": 5.52, "b": 6.17, "gamma": 63.4}}}, "values": {"surface_energy_J_per_m2": 0.11, "ionisation_energy_eV": 6.41, "electron_affinity_eV": 3.32, "ionisation_energy_hse06_eV": 6.86, "electron_affinity_hse06_eV": 3.02, "gap_at_face_eV": 3.09, "tensile_surface_stress_averaged_over_directions_N_per_m": -0.1, "outer_atoms_move_out_from_slab_middle_A": {"S": 0.05}}, "ground_state": {"method": "r²SCAN+rVV10", "program": "dft", "energy_above_hull_meV_per_atom": 7, "magnetic_order": "none"}, "run_times": {"this_property": ["The learned potential PET-OMat, first guess at the structure, which DFT may not use (6 atoms): 10 s on 4 vCPUs (AMD EPYC).", "The learned potential PET-OMat, screening and relaxations of candidate slabs, 3 runs (at most 128 atoms): from 25 s (1 face) to 3.4 min (14 faces) on 16 vCPUs, summing to 4.3 min.", "r²SCAN+rVV10 relaxation in a fixed cell, 6 runs (cell with vacuum): from 29 s (18 atoms, 9 k-points, 3 steps) to 2.1 min (18 atoms, 9 k-points, 5 steps) on 16 vCPUs, summing to 6.5 min.", "r²SCAN+rVV10 single point, 8 runs: from 6 s (6 atoms, 96 k-points) to 36 s (18 atoms, 9 k-points, cell with vacuum) on 4 vCPUs (AMD EPYC), summing to 2.5 min.", "r²SCAN+rVV10 single point, 4 runs (cell with vacuum): from 18 s (30 atoms, 16 k-points) to 31 s (42 atoms, 12 k-points) on 16 vCPUs (AMD EPYC), summing to 1.7 min.", "r²SCAN+rVV10 single point with band energies, 3 runs (cell with vacuum): from 17 s (30 atoms, 16 k-points, bands at 28 k-points) to 51 s (42 atoms, 12 k-points, bands at 18 k-points) on 16 vCPUs (AMD EPYC), summing to 92 s.", "r²SCAN+rVV10 single point with band energies, 2 runs (6 atoms, bands at 1 k-point): 5 s (32 k-points) and 6 s (4×4×4 k-mesh) on 4 vCPUs (AMD EPYC).", "HSE06 single point with band energies (6 atoms, 32 k-points, bands at 2 k-points): 12 s on 16 vCPUs (AMD EPYC).", "HSE06 single point, 3 runs (cell with vacuum): from 25 s to 78 s (both of those: 18 atoms, 9 k-points) on 16 vCPUs (AMD EPYC), summing to 2.8 min.", "Together these used 4.7 vCPU-hours.", "These runs were for 3 cuts of its faces together."]}}